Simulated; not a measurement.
{"formula": "Li2W2O7", "space_group": "P-1", "property": "Bader charges", "method": {"name": "r²SCAN, with Bader's analysis of the density", "program": "our DFT code", "known_error": "In our tests on over 100 crystals, our DFT code's and VASP's mean charges of an element differed by 0.01 e in the median, and by about 0.3 e at most, in perchlorates, where our DFT code's match a calculation with all the electrons."}, "notes": ["Sites are numbered by element in the order of the structure's list, and are given only where an element's atoms differ by 0.05 e or more.", "A Bader charge is not an oxidation state: in a salt it's usually smaller, and in an alloy it also counts how the atoms share the space.", "Our own script averages the atoms' charges, and gives any maximum of the density on a bond between two like atoms of a non-metal or metalloid to those atoms.", "The values leave out spin–orbit coupling.", "The remaining notes are on the crystal's structure and ground state.", "In a wide-gap oxide of Ti, V, Nb, Ta, Mo or W, the gap in r²SCAN is typically 0 to 15% below the measured edge of absorption, by our tests."], "caution": "The crystal's structure or ground state is in some doubt; see the notes after the results.", "values": {"mean_charges_e": {"Li": 0.91, "W": 3.08, "O": -1.14}, "charges_of_unlike_sites_e": {"O1": -1.19, "O2": -1.02, "O3": -1.22, "O4": -1.12, "O5": -1.11, "O6": -1.18, "O7": -1.15}, "mean_basin_volumes_Å3": {"Li": 3.3, "W": 9.2, "O": 15.3}}, "structure": {"cell": {"a": 5.06, "b": 7.049, "c": 8.33, "alpha": 69.66, "beta": 77.44, "gamma": 84.82}, "sites": [["Li", "2i", 0.3093, 0.2394, 0.4046], ["Li", "2i", 0.1409, 0.5024, 0.7666], ["W", "2i", 0.1873, 0.9507, 0.8354], ["W", "2i", 0.3017, 0.7466, 0.3221], ["O", "2i", 0.0497, 0.1063, 0.6323], ["O", "2i", 0.0799, 0.7118, 0.8679], ["O", "2i", 0.1801, 0.9144, 0.0749], ["O", "2i", 0.1789, 0.5217, 0.3201], ["O", "2i", 0.3553, 0.6868, 0.5362], ["O", "2i", 0.3529, 0.2522, 0.7999], ["O", "2i", 0.4607, 0.0623, 0.266]], "relaxed_in": "r²SCAN", "starting_structure": "a calculated one from the Materials Project"}, "ground_state": {"method": "r²SCAN", "program": "our DFT code", "energy_above_hull_meV_per_atom": 0, "magnetic_order": "none"}, "notes_on_the_results": {"notes": ["The basins leave out 3% of the cell, where the density is under 0.001 electrons per bohr³.", "The remaining notes are on the crystal's structure and ground state.", "The crystal's relaxation moved far from the starting structure."]}, "run_times": {"this_property": ["Our DFT code, r²SCAN single point with Bader charges (22 atoms, 160 k-points): 16 s on 16 vCPUs (AMD EPYC)."]}}